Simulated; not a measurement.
{"series": "A free film of polar orthorhombic (Pca2₁) HfO2 with (011) faces, 8 layers of cations thick, at its crystal's own lattice, with n × (O replaced by NH) on each face of the cell", "what_changes": "the number n", "about": "These values are gathered from the members' own records, and the series may have further members that aren't given here. A pair of members is compared in the methods that have both. The methods disagree on it if two put it in opposite orders, each by more than any stated margin, and it's otherwise too close to tell if one is within that margin. Signs are counted likewise. A percentage is null where the mean size is within the margin. Agreement between methods doesn't show that they're right.", "quantities": [{"quantity": "the film's energy over the compound's usual crystal, against free NH3 and H2O at 0 K, in meV per cation", "methods_and_checks": ["Single points, in VASP unless another code is named, on r²SCAN+rVV10 structures that the learned potential PET-MAD searched, at 0 K with static nuclei. One-shot HSE06 is HSE06's energy and levels on r²SCAN+rVV10's orbitals, without self-consistency. It hasn't been checked against measurements. A search with twice the effort, from another seed, found a lower form, by over 0.02 J/m², in 3 of 34 films with an ending or moved ions that keep their phase. The largest gain was 0.09 J/m², or 8% of their mean surface energy. The records give the forms so found, but a film with no such start may have missed as much."], "members": [{"member": "n = 1", "note": "A film that we count as having left this phase is 0.30 J/m² lower in r²SCAN+rVV10. Its faces have over 11 μC/cm² of uncancelled charge. Any faces with which it leaves its phase are passed over, so its faces needn't be those that it has at other thicknesses. The bare film that its change counts from is only metastable, 0.36 J/m² over one that has left the phase, in r²SCAN+rVV10.", "r²SCAN+rVV10": 800.8, "r²SCAN": 744.8, "PBEsol": 684.4, "LDA": 736.9, "one-shot HSE06": 695.4, "HSE06": 693.5}, {"member": "n = 3", "note": "A film that we count as having left this phase is 0.02 J/m² lower in r²SCAN+rVV10. Its faces have over 11 μC/cm² of uncancelled charge. The bare film that its change counts from is only metastable, 0.36 J/m² over one that has left the phase, in r²SCAN+rVV10.", "r²SCAN+rVV10": 1028.6, "r²SCAN": 979.5, "PBEsol": 892.3, "LDA": 956.9, "one-shot HSE06": 911.4, "HSE06": 909.3}], "agreement": {"margin": 3.0, "all methods": {"on_each_member's_sign": {"agree": 2, "disagree": 0}, "on_each_pair's_order": {"agree": 1, "disagree": 0}}, "r²SCAN against r²SCAN+rVV10": {"on_each_member's_sign": {"agree": 2, "disagree": 0}, "on_each_pair's_order": {"agree": 1, "disagree": 0}, "mean_difference": -52.5, "mean_absolute_difference_as_percent_of_the_mean_size": 5.7, "mean_absolute_difference_in_changes_between_members_as_percent_of_their_mean_size": 3.0}, "PBEsol against r²SCAN+rVV10": {"on_each_member's_sign": {"agree": 2, "disagree": 0}, "on_each_pair's_order": {"agree": 1, "disagree": 0}, "mean_difference": -126.0, "mean_absolute_difference_as_percent_of_the_mean_size": 13.8, "mean_absolute_difference_in_changes_between_members_as_percent_of_their_mean_size": 8.7}, "LDA against r²SCAN+rVV10": {"on_each_member's_sign": {"agree": 2, "disagree": 0}, "on_each_pair's_order": {"agree": 1, "disagree": 0}, "mean_difference": -67.8, "mean_absolute_difference_as_percent_of_the_mean_size": 7.4, "mean_absolute_difference_in_changes_between_members_as_percent_of_their_mean_size": 3.4}, "one-shot HSE06 against r²SCAN+rVV10": {"on_each_member's_sign": {"agree": 2, "disagree": 0}, "on_each_pair's_order": {"agree": 1, "disagree": 0}, "mean_difference": -111.0, "mean_absolute_difference_as_percent_of_the_mean_size": 12.2, "mean_absolute_difference_in_changes_between_members_as_percent_of_their_mean_size": 5.2}, "HSE06 against r²SCAN+rVV10": {"on_each_member's_sign": {"agree": 2, "disagree": 0}, "on_each_pair's_order": {"agree": 1, "disagree": 0}, "mean_difference": -113.0, "mean_absolute_difference_as_percent_of_the_mean_size": 12.4, "mean_absolute_difference_in_changes_between_members_as_percent_of_their_mean_size": 5.3}}}, {"quantity": "the film's gap, in eV", "methods_and_checks": ["Single points, in VASP unless another code is named, on r²SCAN+rVV10 structures that the learned potential PET-MAD searched, at 0 K with static nuclei. One-shot HSE06 is HSE06's energy and levels on r²SCAN+rVV10's orbitals, without self-consistency. The crystals' ionisation energies in HSE06, one-shot or self-consistent, against 9 from photoemission on oxides and GaN: 7% off on average (our mark is 10%), and 3 are too large in size; the changes between them are 71% off (mark 50%), and 24 of 27 go the right way. This missed our marks. A search with twice the effort, from another seed, found a lower form, by over 0.02 J/m², in 3 of 34 films with an ending or moved ions that keep their phase. The largest gain was 0.09 J/m², or 8% of their mean surface energy. The records give the forms so found, but a film with no such start may have missed as much. With hydrogen on the faces, the levels depend on which of several nearly tied arrangements is lowest. In 33 of our first 94 watered films with several forms, those within 0.1 eV of each other differed by over 0.5 eV in the vacuum's step, and by up to 1.9 eV, or 30% of an ionisation energy. One-shot gaps are wider than self-consistent ones by 10% in TiO2, 32% in CeO2, and within 5% of them in our other compounds that had both."], "members": [{"member": "n = 1", "note": "A film that we count as having left this phase is 0.30 J/m² lower in r²SCAN+rVV10. Its faces have over 11 μC/cm² of uncancelled charge. Any faces with which it leaves its phase are passed over, so its faces needn't be those that it has at other thicknesses. The bare film that its change counts from is only metastable, 0.36 J/m² over one that has left the phase, in r²SCAN+rVV10.", "r²SCAN+rVV10": 3.29, "one-shot HSE06": 4.36, "HSE06": 4.16}, {"member": "n = 3", "note": "A film that we count as having left this phase is 0.02 J/m² lower in r²SCAN+rVV10. Its faces have over 11 μC/cm² of uncancelled charge. The bare film that its change counts from is only metastable, 0.36 J/m² over one that has left the phase, in r²SCAN+rVV10.", "r²SCAN+rVV10": 2.76, "one-shot HSE06": 3.47, "HSE06": 3.3}], "agreement": {"margin": 0.05, "all methods": {"on_each_member's_sign": {"agree": 2, "disagree": 0}, "on_each_pair's_order": {"agree": 1, "disagree": 0}}, "one-shot HSE06 against r²SCAN+rVV10": {"on_each_member's_sign": {"agree": 2, "disagree": 0}, "on_each_pair's_order": {"agree": 1, "disagree": 0}, "mean_difference": 0.89, "mean_absolute_difference_as_percent_of_the_mean_size": 29.4, "mean_absolute_difference_in_changes_between_members_as_percent_of_their_mean_size": 67.9}, "HSE06 against r²SCAN+rVV10": {"on_each_member's_sign": {"agree": 2, "disagree": 0}, "on_each_pair's_order": {"agree": 1, "disagree": 0}, "mean_difference": 0.705, "mean_absolute_difference_as_percent_of_the_mean_size": 23.3, "mean_absolute_difference_in_changes_between_members_as_percent_of_their_mean_size": 62.3}}}, {"quantity": "the energy of the change from the bare film, against free NH3 and H2O at 0 K, in eV for each (O replaced by NH)", "methods_and_checks": ["Single points, in VASP unless another code is named, on r²SCAN+rVV10 structures that the learned potential PET-MAD searched, at 0 K with static nuclei. One-shot HSE06 is HSE06's energy and levels on r²SCAN+rVV10's orbitals, without self-consistency. It hasn't been checked against measurements. A search with twice the effort, from another seed, found a lower form, by over 0.02 J/m², in 3 of 34 films with an ending or moved ions that keep their phase. The largest gain was 0.09 J/m², or 8% of their mean surface energy. The records give the forms so found, but a film with no such start may have missed as much."], "members": [{"member": "n = 1", "note": "A film that we count as having left this phase is 0.30 J/m² lower in r²SCAN+rVV10. Its faces have over 11 μC/cm² of uncancelled charge. Any faces with which it leaves its phase are passed over, so its faces needn't be those that it has at other thicknesses. The bare film that its change counts from is only metastable, 0.36 J/m² over one that has left the phase, in r²SCAN+rVV10.", "r²SCAN+rVV10": 1.051, "r²SCAN": 1.088, "PBEsol": 0.931, "LDA": 0.918, "one-shot HSE06": 0.977, "HSE06": 0.974}, {"member": "n = 3", "note": "A film that we count as having left this phase is 0.02 J/m² lower in r²SCAN+rVV10. Its faces have over 11 μC/cm² of uncancelled charge. The bare film that its change counts from is only metastable, 0.36 J/m² over one that has left the phase, in r²SCAN+rVV10.", "r²SCAN+rVV10": 0.958, "r²SCAN": 0.989, "PBEsol": 0.865, "LDA": 0.893, "one-shot HSE06": 0.902, "HSE06": 0.9}], "agreement": {"margin": 0.03, "all methods": {"on_each_member's_sign": {"agree": 2, "disagree": 0}, "on_each_pair's_order": {"agree": 0, "disagree": 0, "too_close_to_tell": 1}}, "r²SCAN against r²SCAN+rVV10": {"on_each_member's_sign": {"agree": 2, "disagree": 0}, "on_each_pair's_order": {"agree": 1, "disagree": 0}, "mean_difference": 0.034, "mean_absolute_difference_as_percent_of_the_mean_size": 3.4, "mean_absolute_difference_in_changes_between_members_as_percent_of_their_mean_size": 6.5}, "PBEsol against r²SCAN+rVV10": {"on_each_member's_sign": {"agree": 2, "disagree": 0}, "on_each_pair's_order": {"agree": 1, "disagree": 0}, "mean_difference": -0.106, "mean_absolute_difference_as_percent_of_the_mean_size": 10.6, "mean_absolute_difference_in_changes_between_members_as_percent_of_their_mean_size": 29.0}, "LDA against r²SCAN+rVV10": {"on_each_member's_sign": {"agree": 2, "disagree": 0}, "on_each_pair's_order": {"agree": 0, "disagree": 0, "too_close_to_tell": 1}, "mean_difference": -0.099, "mean_absolute_difference_as_percent_of_the_mean_size": 9.9, "mean_absolute_difference_in_changes_between_members_as_percent_of_their_mean_size": 73.1}, "one-shot HSE06 against r²SCAN+rVV10": {"on_each_member's_sign": {"agree": 2, "disagree": 0}, "on_each_pair's_order": {"agree": 1, "disagree": 0}, "mean_difference": -0.065, "mean_absolute_difference_as_percent_of_the_mean_size": 6.5, "mean_absolute_difference_in_changes_between_members_as_percent_of_their_mean_size": 19.4}, "HSE06 against r²SCAN+rVV10": {"on_each_member's_sign": {"agree": 2, "disagree": 0}, "on_each_pair's_order": {"agree": 1, "disagree": 0}, "mean_difference": -0.0675, "mean_absolute_difference_as_percent_of_the_mean_size": 6.7, "mean_absolute_difference_in_changes_between_members_as_percent_of_their_mean_size": 20.4}}}, {"quantity": "the vacuum's level beside the polarisation's negative face, over that beside its positive one, in eV", "methods_and_checks": ["Single points, in VASP unless another code is named, on r²SCAN+rVV10 structures that the learned potential PET-MAD searched, at 0 K with static nuclei. One-shot HSE06 is HSE06's energy and levels on r²SCAN+rVV10's orbitals, without self-consistency. It hasn't been checked against measurements. A search with twice the effort, from another seed, found a lower form, by over 0.02 J/m², in 3 of 34 films with an ending or moved ions that keep their phase. The largest gain was 0.09 J/m², or 8% of their mean surface energy. The records give the forms so found, but a film with no such start may have missed as much. With hydrogen on the faces, the levels depend on which of several nearly tied arrangements is lowest. In 33 of our first 94 watered films with several forms, those within 0.1 eV of each other differed by over 0.5 eV in the vacuum's step, and by up to 1.9 eV, or 30% of an ionisation energy."], "members": [{"member": "n = 1", "note": "A film that we count as having left this phase is 0.30 J/m² lower in r²SCAN+rVV10. Its faces have over 11 μC/cm² of uncancelled charge. Any faces with which it leaves its phase are passed over, so its faces needn't be those that it has at other thicknesses. The bare film that its change counts from is only metastable, 0.36 J/m² over one that has left the phase, in r²SCAN+rVV10.", "r²SCAN+rVV10": 1.29, "r²SCAN": 1.29, "PBEsol": 1.18, "LDA": 1.18}, {"member": "n = 3", "note": "A film that we count as having left this phase is 0.02 J/m² lower in r²SCAN+rVV10. Its faces have over 11 μC/cm² of uncancelled charge. The bare film that its change counts from is only metastable, 0.36 J/m² over one that has left the phase, in r²SCAN+rVV10.", "r²SCAN+rVV10": 0.86, "r²SCAN": 0.86, "PBEsol": 0.76, "LDA": 0.76}], "agreement": {"margin": 0.05, "all methods": {"on_each_member's_sign": {"agree": 2, "disagree": 0}, "on_each_pair's_order": {"agree": 1, "disagree": 0}}, "r²SCAN against r²SCAN+rVV10": {"on_each_member's_sign": {"agree": 2, "disagree": 0}, "on_each_pair's_order": {"agree": 1, "disagree": 0}, "mean_difference": 0.0, "mean_absolute_difference_as_percent_of_the_mean_size": 0.0, "mean_absolute_difference_in_changes_between_members_as_percent_of_their_mean_size": 0.0}, "PBEsol against r²SCAN+rVV10": {"on_each_member's_sign": {"agree": 2, "disagree": 0}, "on_each_pair's_order": {"agree": 1, "disagree": 0}, "mean_difference": -0.105, "mean_absolute_difference_as_percent_of_the_mean_size": 9.8, "mean_absolute_difference_in_changes_between_members_as_percent_of_their_mean_size": 2.3}, "LDA against r²SCAN+rVV10": {"on_each_member's_sign": {"agree": 2, "disagree": 0}, "on_each_pair's_order": {"agree": 1, "disagree": 0}, "mean_difference": -0.105, "mean_absolute_difference_as_percent_of_the_mean_size": 9.8, "mean_absolute_difference_in_changes_between_members_as_percent_of_their_mean_size": 2.3}}}, {"quantity": "the polar shift in the film's middle, as a percentage of the crystal's", "methods_and_checks": ["Single points, in VASP unless another code is named, on r²SCAN+rVV10 structures that the learned potential PET-MAD searched, at 0 K with static nuclei. One-shot HSE06 is HSE06's energy and levels on r²SCAN+rVV10's orbitals, without self-consistency. It hasn't been checked against measurements. A search with twice the effort, from another seed, found a lower form, by over 0.02 J/m², in 3 of 34 films with an ending or moved ions that keep their phase. The largest gain was 0.09 J/m², or 8% of their mean surface energy. The records give the forms so found, but a film with no such start may have missed as much. With hydrogen on the faces, the levels depend on which of several nearly tied arrangements is lowest. In 33 of our first 94 watered films with several forms, those within 0.1 eV of each other differed by over 0.5 eV in the vacuum's step, and by up to 1.9 eV, or 30% of an ionisation energy."], "members": [{"member": "n = 1", "note": "A film that we count as having left this phase is 0.30 J/m² lower in r²SCAN+rVV10. Its faces have over 11 μC/cm² of uncancelled charge. Any faces with which it leaves its phase are passed over, so its faces needn't be those that it has at other thicknesses. The bare film that its change counts from is only metastable, 0.36 J/m² over one that has left the phase, in r²SCAN+rVV10.", "r²SCAN+rVV10": 36.0}, {"member": "n = 3", "note": "A film that we count as having left this phase is 0.02 J/m² lower in r²SCAN+rVV10. Its faces have over 11 μC/cm² of uncancelled charge. The bare film that its change counts from is only metastable, 0.36 J/m² over one that has left the phase, in r²SCAN+rVV10.", "r²SCAN+rVV10": 47.0}]}]}